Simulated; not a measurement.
{"formula": "TmMn2", "space_group": "P6_3/mmc", "property": "orbital make-up of the electronic states", "method": {"name": "r²SCAN, with Löwdin's projections of the states", "program": "our DFT code", "known_error": "In our tests on 61 crystals, our DFT code and VASP agreed within 0.05 eV on a centre and 1 point on a share nine times in ten, but another choice of orbitals often changes a share by 10 to 60% of itself, and typically moves a centre by 0.1 eV, or by 0.3 for an early metal's d and 0.7 for a metal's p."}, "notes": ["Our DFT code projects the states on free atoms' orbitals, made orthogonal by Löwdin's method, and our own script averages over energy, so counts and shares are approximate.", "A shell's centre is the mean energy of the middle 80% of its filled states, over all its element's atoms, and its marks are the means around their 10% and 90% points. Its count includes its share of the bonds, so a formally empty shell has one too.", "Energies are from the Fermi level, and states are counted down to −12 eV, or −17 for Tm 5d. A shell may have gaps between its marks, so its centre is a mean and needn't be a level. Weight in a distant band can pull a mark far out, and the centre too.", "Densities of states are of both spins, and are converged to about 5%, except beside narrow peaks and in dips. Those at the Fermi level are averaged over about 0.1 eV, so beside a steep edge they take in its tail.", "The rest of the states lies in shells that aren't named, such as most elements' outer s, or in no orbital, as between the atoms. Most metals' empty p shells aren't projected on, so their neighbours' counts and shares take in part of that weight.", "The d shell of Tm is wide enough to take in part of the neighbours' states, so its weight in the filled states and at the Fermi level can be too high.", "The remaining notes are on the crystal's structure and ground state.", "A real form can lie above another if it is made at high pressure or temperature. DFT can also misrank two forms, as r²SCAN puts rutile above anatase, and hcp Co above bcc.", "Tm is calculated as trivalent, with its 4f electrons held in the core, so their moment and levels are left out. Its PAW file is pslibrary's, regenerated with an added f projector that was set by agreement with VASP.", "r²SCAN can give a metal moments that are too large, or that the real one lacks, and can choose the wrong order.", "r²SCAN's large moments on Mn made several metals' volumes over 5% too large in our tests."], "caution": "The crystal's structure or ground state is in some doubt; see the notes after the results.", "structure": {"cell": {"a": 5.459, "c": 8.935}, "sites": [["Tm", "4f", "1/3", "2/3", 0.0622], ["Mn", "2a", 0, 0, 0], ["Mn", "6h", 0.832, 0.664, 0.25]], "relaxed_in": "r²SCAN", "starting_structure": "a measured one from the Crystallography Open Database"}, "values": {"filled_shells": {"Tm 5d": {"electrons_per_atom": 2.4, "centre_eV": -1.74, "lower_mark_eV": -4.2, "upper_mark_eV": -0.3}, "Mn 3d": {"electrons_per_atom": 5.5, "centre_eV": -3.22, "lower_mark_eV": -4.1, "upper_mark_eV": -1.2}}, "states_at_the_fermi_level_per_eV_per_atom": 0.73, "mean_states_per_eV_per_atom_in_ranges_from_the_fermi_level": {"−1.5 to 0 eV": 0.81, "−0.3 to 0 eV": 0.92, "0 to 0.3 eV": 0.76, "0 to 1.5 eV": 1.18}, "shares_at_the_fermi_level_percent": {"Mn 3d": 47, "Tm 5d": 32, "the rest": 21}, "states_at_the_fermi_level_per_eV_per_atom_of_its_element": {"Tm 5d": 0.7, "Mn 3d": 0.52}}, "ground_state": {"method": "r²SCAN", "program": "our DFT code", "energy_above_hull_meV_per_atom": 10, "magnetic_order_without_4f_moments": "antiferromagnetic"}, "notes_on_the_results": {"notes": ["Within 1.5 eV of the Fermi level the density of states, per eV and atom and averaged over about 0.1 eV, is highest (1.62) at +0.85 eV. Within 1.5 eV of the Fermi level it is lowest (0.49) at the lower end of that range.", "The remaining notes are on the crystal's structure and ground state.", "Its volume ends 13% larger than in the measured structure from which it began, which is beyond the usual error.", "The crystal lies 10 meV per atom above another structure of this formula, one built by analogy with a form of TmFe₂, in space group Fd-3m.", "A non-collinear magnetic order, of which none was calculated, is likely to be lower.", "In its magnetic order, a distortion strains the crystal by up to 0.5% and shifts atoms by up to 0.10 Å, which is averaged out in the structure that is given."]}, "run_times": {"this_property": ["Our DFT code, r²SCAN single point with density of states (24 atoms, 112 k-points, 672-point k-mesh for the density of states, spin-polarised): 6.9 min on 16 vCPUs (AMD EPYC)."]}}